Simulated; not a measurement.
{"formula": "Y2AuZn7", "space_group": "P-4m2", "property": "orbital make-up of the electronic states", "method": {"name": "r²SCAN, with Löwdin's projections of the states", "program": "our DFT code", "known_error": "In our tests on 61 crystals, our DFT code and VASP agreed within 0.05 eV on a centre and 1 point on a share nine times in ten, but another choice of orbitals often changes a share by 10 to 60% of itself, and typically moves a centre by 0.1 eV, or by 0.3 for an early metal's d and 0.7 for a metal's p."}, "notes": ["Our DFT code projects the states on free atoms' orbitals, made orthogonal by Löwdin's method, and our own script averages over energy, so counts and shares are approximate.", "A shell's centre is the mean energy of the middle 80% of its filled states, over all its element's atoms, and its marks are the means around their 10% and 90% points. Its count includes its share of the bonds, so a formally empty shell has one too.", "In our tests against measurement (in arXiv:1505.05245 and arXiv:2007.11150), r²SCAN put the d states of Zn and Cd 1.6 to 3.2 eV too high.", "Energies are from the Fermi level, and states are counted down to −12 eV, or −17 for Y 4d and Zn 3d. A shell may have gaps between its marks, so its centre is a mean and needn't be a level. Weight in a distant band can pull a mark far out, and the centre too.", "Densities of states are of both spins, and are converged to about 5%, except beside narrow peaks and in dips. Those at the Fermi level are averaged over about 0.1 eV, so beside a steep edge they take in its tail.", "The d shell of Y is wide enough to take in part of the neighbours' states, so its weight in the filled states and at the Fermi level can be too high.", "These states are calculated without spin–orbit coupling, which would split Au 5d."], "caution": "Some of these results are doubtful; see the notes after them.", "values": {"filled_shells": {"Y 4d": {"electrons_per_atom": 2.6, "centre_eV": -1.98, "lower_mark_eV": -6.3, "upper_mark_eV": -0.2}, "Au 5d": {"electrons_per_atom": 9.7, "centre_eV": -4.95, "lower_mark_eV": -6.8, "upper_mark_eV": -3.7}, "Zn 3d": {"electrons_per_atom": 10.0, "centre_eV": -7.46, "lower_mark_eV": -8.0, "upper_mark_eV": -6.8}}, "states_at_the_fermi_level_per_eV_per_atom": 0.51, "mean_states_per_eV_per_atom_in_ranges_from_the_fermi_level": {"−1.5 to 0 eV": 0.46, "−0.3 to 0 eV": 0.51, "0 to 0.3 eV": 0.51, "0 to 1.5 eV": 0.36}, "shares_at_the_fermi_level_percent": {"Y 4d": 50, "Au 5d": 2, "Zn 3d": 1, "the rest": 47}, "states_at_the_fermi_level_per_eV_per_atom_of_its_element": {"Y 4d": 1.26, "Au 5d": 0.087, "Zn 3d": 0.011}}, "structure": {"cell": {"a": 4.128, "c": 10.576}, "sites": [["Y", "2g", 0, 0.5, 0.2554], ["Au", "1a", 0, 0, 0], ["Zn", "1b", 0.5, 0.5, 0], ["Zn", "1c", 0.5, 0.5, 0.5], ["Zn", "1d", 0, 0, 0.5], ["Zn", "2g", 0, 0.5, 0.6309], ["Zn", "2g", 0, 0.5, 0.8571]], "relaxed_in": "r²SCAN", "starting_structure": "a calculated one from the Alexandria database"}, "ground_state": {"method": "r²SCAN", "program": "our DFT code", "energy_above_hull_meV_per_atom": 47, "magnetic_order": "none"}, "notes_on_the_results": {"notes": ["Within 1.5 eV of the Fermi level the density of states, per eV and atom and averaged over about 0.1 eV, is highest (0.53) at −0.05 eV. It stays above half of that from −2.03 to +1.18 eV, which reaches beyond those 1.5 eV. Within 1.5 eV of the Fermi level it is lowest (0.19) at the upper end of that range.", "The rest of the states lies in shells that aren't named, such as most elements' outer s, or in no orbital, as between the atoms. At the Fermi level it is so large that the named shells are a poor description. Most metals' empty p shells aren't projected on, so their neighbours' counts and shares take in part of that weight."]}, "run_times": {"this_property": ["Our DFT code, r²SCAN single point with density of states (10 atoms, 324 k-points, 1,792-point k-mesh for the density of states): 29 s on 16 vCPUs (AMD EPYC)."]}}